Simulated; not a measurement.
{"formula": "YCu3O2(SeO3)2Cl", "space_group": "Pmmn", "property": "band gap and magnetic moments under pressure", "method": {"name": "r²SCAN, from cells of slightly less and more volume with the shape and atoms relaxed, at 0 K", "program": "dft", "known_error": "In our tests of r²SCAN on nine mostly stiff crystals without moments, the gap's dE/d ln V was on average 1.0 eV from the measured one and its dE/dP 7 meV per GPa, though a soft crystal's error per GPa can be many times that, and those tests say nothing of a magnet's slopes."}, "notes": ["The remaining notes are on the crystal's structure and ground state.", "r²SCAN can choose the wrong magnetic order, or give one to a crystal that really has none."], "caution": "Some of these results are doubtful; see the notes after them.", "structure": {"origin_choice": 2, "cell": {"a": 6.291, "b": 9.458, "c": 6.99}, "sites": [["Y", "2a", 0.25, 0.25, 0.2646], ["Cu", "2a", 0.25, 0.25, 0.795], ["Cu", "4c", 0, 0, 0], ["Se", "4e", 0.25, 0.5601, 0.591], ["Cl", "2b", 0.25, 0.75, 0.1437], ["O", "4e", 0.25, 0.1114, 0.9955], ["O", "4e", 0.25, 0.1199, 0.5753], ["O", "8g", 0.0384, 0.5877, 0.7396]], "relaxed_in": "r²SCAN", "starting_structure": "a calculated one from the Materials Project"}, "values": {"gap_slope_with_pressure_meV_per_GPa": -7.3, "gap_slope_with_log_volume_eV": 0.68, "least_direct_gap_slope_with_log_volume_eV": -1.31, "log_moment_slope_with_log_volume": 0.07, "hydrostatic_bulk_modulus_GPa": 93.9}, "ground_state": {"method": "r²SCAN", "program": "dft", "energy_above_hull_meV_per_atom": 0, "band_gap_eV": 1.03, "magnetic_order": "ferromagnetic", "kind_of_order_is_decided_in_this_method": false}, "notes_on_the_results": {"notes": ["With 2% less and more volume (steps of 0.02 in ln V), and the shape and atoms relaxed, in the same magnetic order, the pressure changes by +1.99 and −1.76 GPa, which is a bulk modulus of 93.9 GPa. Each 1% of volume changes a by 0.27%, b by 0.30% and c by 0.43%.", "The r²SCAN gap changes by −13 meV when squeezed and by +14 meV when stretched, so dE/d ln V is 0.68 eV and dE/dP is −7.3 meV per GPa.", "The least direct gap changes by +27 meV when squeezed and by −26 meV when stretched, so its dE/d ln V is −1.31 eV and its dE/dP is 13.9 meV per GPa.", "The integral of the spin density's size, which is 0.21 μB per atom, changes by −0.13% when squeezed and by +0.14% when stretched, so d ln m/d ln V is 0.07. The net moment doesn't change.", "A slope of under 1 eV in the volume is within the method's error, so even its sign is unsure.", "The remaining notes are on the crystal's structure and ground state.", "The magnetic order is undecided, since the lowest states are too close to rank with confidence.", "The gap depends on the order: in r²SCAN and on the same k-points, another state, with opposed spins and no net moment, has a gap that is 0.11 eV wider.", "Without a U, the gap in r²SCAN of a compound with moments on an open d shell can be several times too narrow."]}, "run_times": {"this_property": ["r²SCAN relaxation in a fixed cell, 6 runs (30 atoms, 96 k-points, spin-polarised): from 42 s (1 step) to 87 s (5 steps) on 16 vCPUs (AMD EPYC), summing to 6.4 min.", "r²SCAN single point with band energies, 3 runs (30 atoms, 96 k-points, bands at 54 k-points, spin-polarised): 44 to 56 s each on 16 vCPUs (AMD EPYC), summing to 2.5 min.", "Together these used 2.4 vCPU-hours."]}}